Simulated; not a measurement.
{"material": "amorphous Hf₀.₇Mg₀.₃O₁.₇ on 4H-SiC", "family": "amorphous insulators on GaN and silicon carbide", "design": {"channel": "4H-SiC", "host": "Hf", "guest": "Mg", "share": 0.3, "nitrogen": 0}, "what": "one periodic stack of amorphous Hf₀.₇Mg₀.₃O₁.₇ and 4H-SiC(0001), with two interfaces", "formula": "Hf26Mg11C120H24O75Si120", "method": "Quenched from the melt with the learned potential PET-MAD, and partly relaxed in r²SCAN with the channel's inner planes held. The barriers use this stack's line-up, HSE06 edges for the channel, and dielectric-dependent PBE0 edges for the vibrating glass. The channel is two mirrored halves, whose backs are capped with hydrogen and face each other across a gap.", "check_against_measurements": {"summary": "Barriers for holes were compared with 18 photoemission values from three groups, mostly of simple oxides on GaN. A change of insulator within one group's values was 0.63 eV off, against 1.03 eV for predicting no change, but among the metal oxides alone it was hardly better than predicting no change. Barriers for electrons failed the same check (1.6 eV off, no better than no change), and oxynitrides, the interface's own dipole and the other properties are unchecked.", "properties": {"barrier for holes": {"bar": "missed, with an error in a change of 0.63 eV, where 0.5 was allowed and predicting no change gives 1.03", "least_change_taken_as_resolved": "0.65 eV"}}, "failed": {"barrier for electrons": "an error in a change of 1.63 eV, against a bar of 0.50 and 1.60 for predicting no change"}}, "known_limit": "Against 12 measured cases on GaN and SiC, ten of this method's conduction edges were within about 0.8 eV, as often high as low. MgO's was about 3 eV too low, and that of an oxide of Al and Ti 1.5 eV too high. So a change in the barrier for electrons between insulators was no better than predicting none.", "caveats": ["By our own rule, a cell is partly crystallised if its cations' strongest Bragg peak is over half a perfect crystal's. Glassy ones have 0.15 to 0.4 of it, and some lie between.", "The hybrid's gaps of these glasses can miss those of real films by about 2 eV either way. Silica's is 9.9 eV against a measured 8.9 (Afanas'ev and Stesmans, 2000), and MgO's barriers on GaN are 2.3 eV for holes and 0.1 for electrons, against a measured 1.2 and 2.8 (Supardan and colleagues, 2019)."], "against_photoemission": "This very pair wasn't compared. In the check's HfO₂ on 4H-SiC, the insulator's conduction edge over the channel's valence edge is 0.23 eV above one group's measured value, and the barrier for holes is 0.57 eV above one group's measured value. This design may miss by another amount.", "quench_ps": 13.8, "partly_crystallised": false, "strongest_bragg_peak_of_the_cations": 0.315, "barriers_ev": {"electrons": 1.013, "holes": 1.939}, "r2scan_gap_at_one_k_point_ev": 3.053, "largest_force_left_ev_angstrom": 0.091, "structure_from_learned_potential": {"lattice_angstrom": [[9.228, 5.328, 0.0], [-9.228, 5.328, 0.0], [0.0, 0.0, 43.654]], "sites_fractional": [["Si", 0.0, 0.5019, 0.6272], ["Si", 0.1628, 0.8305, 0.6294], ["Si", 0.9978, 0.9984, 0.6285], ["Si", 0.1625, 0.3322, 0.6264], ["Si", 0.3349, 0.6742, 0.6259], ["Si", 0.3313, 0.1706, 0.6285], ["Si", 0.5004, 0.5051, 0.6262], ["Si", 0.6641, 0.836, 0.6274], ["Si", 0.4973, 0.0054, 0.6292], ["Si", 0.6676, 0.3371, 0.6283], ["Si", 0.8326, 0.6691, 0.6274], ["Si", 0.8334, 0.1704, 0.6288], ["C", 0.1651, 0.6676, 0.613], ["C", 0.3291, 0.001, 0.6147], ["C", 0.1645, 0.166, 0.6133], ["C", 0.3319, 0.5024, 0.6132], ["C", 0.5013, 0.8404, 0.6129], ["C", 0.5005, 0.3362, 0.6137], ["C", 0.6666, 0.6705, 0.6129], ["C", 0.8326, 0.0031, 0.6142], ["C", 0.6667, 0.1699, 0.6143], ["C", 0.8331, 0.5018, 0.6136], ["C", 0.9996, 0.8337, 0.6136], ["C", 0.9975, 0.3346, 0.6131], ["Si", 0.1661, 0.667, 0.5699], ["Si", 0.3321, 0.9999, 0.5708], ["Si", 0.1662, 0.1659, 0.5702], ["Si", 0.333, 0.5003, 0.5699], ["Si", 0.5005, 0.8352, 0.5699], ["Si", 0.5002, 0.3335, 0.5702], ["Si", 0.6669, 0.6675, 0.5698], ["Si", 0.8332, 0.0008, 0.5705], ["Si", 0.6666, 0.1671, 0.5706], ["Si", 0.8332, 0.5001, 0.5701], ["Si", 0.0003, 0.8336, 0.5704], ["Si", 0.9991, 0.3332, 0.5699], ["C", 0.1667, 0.5, 0.5558], ["C", 0.3333, 0.8333, 0.5558], ["C", 0.1667, 1.0, 0.5558], ["C", 0.3333, 0.3333, 0.5558], ["C", 0.5, 0.6667, 0.5558], ["C", 0.5, 0.1667, 0.5558], ["C", 0.6667, 0.5, 0.5558], ["C", 0.8333, 0.8333, 0.5558], ["C", 0.6667, 1.0, 0.5558], ["C", 0.8333, 0.3333, 0.5558], ["C", 0.0, 0.6667, 0.5558], ["C", 0.0, 0.1667, 0.5558], ["Si", 0.1667, 0.5, 0.5124], ["Si", 0.3333, 0.8333, 0.5124], ["Si", 0.1667, 1.0, 0.5124], ["Si", 0.3333, 0.3333, 0.5124], ["Si", 0.5, 0.6667, 0.5124], ["Si", 0.5, 0.1667, 0.5124], ["Si", 0.6667, 0.5, 0.5124], ["Si", 0.8333, 0.8333, 0.5124], ["Si", 0.6667, 1.0, 0.5124], ["Si", 0.8333, 0.3333, 0.5124], ["Si", 0.0, 0.6667, 0.5124], ["Si", 0.0, 0.1667, 0.5124], ["C", 0.1667, 0.6667, 0.498], ["C", 0.3333, 0.0, 0.498], ["C", 0.1667, 0.1667, 0.498], ["C", 0.3333, 0.5, 0.498], ["C", 0.5, 0.8333, 0.498], ["C", 0.5, 0.3333, 0.498], ["C", 0.6667, 0.6667, 0.498], ["C", 0.8333, 0.0, 0.498], ["C", 0.6667, 0.1667, 0.498], ["C", 0.8333, 0.5, 0.498], ["C", 0.0, 0.8333, 0.498], ["C", 0.0, 0.3333, 0.498], ["Si", 0.1667, 0.6667, 0.4547], ["Si", 0.3333, 0.0, 0.4547], ["Si", 0.1667, 0.1667, 0.4547], ["Si", 0.3333, 0.5, 0.4547], ["Si", 0.5, 0.8333, 0.4547], ["Si", 0.5, 0.3333, 0.4547], ["Si", 0.6667, 0.6667, 0.4547], ["Si", 0.8333, 0.0, 0.4547], ["Si", 0.6667, 0.1667, 0.4547], ["Si", 0.8333, 0.5, 0.4547], ["Si", 0.0, 0.8333, 0.4547], ["Si", 0.0, 0.3333, 0.4547], ["C", 1.0, 0.5, 0.4404], ["C", 0.1667, 0.8333, 0.4404], ["C", 0.0, 0.0, 0.4404], ["C", 0.1667, 0.3333, 0.4404], ["C", 0.3333, 0.6667, 0.4404], ["C", 0.3333, 0.1667, 0.4404], ["C", 0.5, 0.5, 0.4404], ["C", 0.6667, 0.8333, 0.4404], ["C", 0.5, 1.0, 0.4404], ["C", 0.6667, 0.3333, 0.4404], ["C", 0.8333, 0.6667, 0.4404], ["C", 0.8333, 0.1667, 0.4404], ["Si", 1.0, 0.5, 0.3971], ["Si", 0.1667, 0.8333, 0.3971], ["Si", 0.0, 0.0, 0.3971], ["Si", 0.1667, 0.3333, 0.3971], ["Si", 0.3333, 0.6667, 0.3971], ["Si", 0.3333, 0.1667, 0.3971], ["Si", 0.5, 0.5, 0.3971], ["Si", 0.6667, 0.8333, 0.3971], ["Si", 0.5, 1.0, 0.3971], ["Si", 0.6667, 0.3333, 0.3971], ["Si", 0.8333, 0.6667, 0.3971], ["Si", 0.8333, 0.1667, 0.3971], ["C", 0.1667, 0.6667, 0.3826], ["C", 0.3333, 0.0, 0.3826], ["C", 0.1667, 0.1667, 0.3826], ["C", 0.3333, 0.5, 0.3826], ["C", 0.5, 0.8333, 0.3826], ["C", 0.5, 0.3333, 0.3826], ["C", 0.6667, 0.6667, 0.3826], ["C", 0.8333, 0.0, 0.3826], ["C", 0.6667, 0.1667, 0.3826], ["C", 0.8333, 0.5, 0.3826], ["C", 0.0, 0.8333, 0.3826], ["C", 0.0, 0.3333, 0.3826], ["H", 0.1667, 0.6667, 0.3581], ["H", 0.3333, 0.0, 0.3581], ["H", 0.1667, 0.1667, 0.3581], ["H", 0.3333, 0.5, 0.3581], ["H", 0.5, 0.8333, 0.3581], ["H", 0.5, 0.3333, 0.3581], ["H", 0.6667, 0.6667, 0.3581], ["H", 0.8333, 0.0, 0.3581], ["H", 0.6667, 0.1667, 0.3581], ["H", 0.8333, 0.5, 0.3581], ["H", 0.0, 0.8333, 0.3581], ["H", 0.0, 0.3333, 0.3581], ["Si", 0.9989, 0.4996, 0.0007], ["Si", 0.1625, 0.8288, 0.9991], ["Si", 0.9999, 0.0005, 0.0009], ["Si", 0.1657, 0.3335, 0.0003], ["Si", 0.3328, 0.6629, 0.9993], ["Si", 0.3325, 0.165, 0.9998], ["Si", 0.4973, 0.4969, 0.9985], ["Si", 0.6668, 0.8348, 0.0016], ["Si", 0.4926, 0.9953, 0.0008], ["Si", 0.6659, 0.3324, 0.9987], ["Si", 0.8329, 0.6695, 0.9991], ["Si", 0.8295, 0.1642, 0.001], ["C", 0.1667, 0.6645, 0.0141], ["C", 0.3284, 0.9965, 0.0142], ["C", 0.1666, 0.167, 0.0141], ["C", 0.3335, 0.499, 0.0144], ["C", 0.4979, 0.8311, 0.0144], ["C", 0.5009, 0.3328, 0.0138], ["C", 0.6648, 0.6657, 0.0134], ["C", 0.833, 0.0008, 0.0153], ["C", 0.6623, 0.1648, 0.0139], ["C", 0.8312, 0.5004, 0.0133], ["C", 0.999, 0.8325, 0.0145], ["C", 0.9967, 0.3315, 0.0143], ["Si", 0.1669, 0.6663, 0.0575], ["Si", 0.3321, 0.9993, 0.0576], ["Si", 0.167, 0.1669, 0.0575], ["Si", 0.3337, 0.5, 0.0575], ["Si", 0.4993, 0.8326, 0.0578], ["Si", 0.5005, 0.3335, 0.0573], ["Si", 0.6662, 0.6661, 0.0573], ["Si", 0.8334, 0.0003, 0.0582], ["Si", 0.6656, 0.1666, 0.0576], ["Si", 0.8326, 0.5002, 0.0573], ["Si", 0.9999, 0.833, 0.0576], ["Si", 0.9996, 0.3331, 0.0578], ["C", 0.1667, 0.5, 0.072], ["C", 0.3333, 0.8333, 0.072], ["C", 0.1667, 1.0, 0.072], ["C", 0.3333, 0.3333, 0.072], ["C", 0.5, 0.6667, 0.072], ["C", 0.5, 0.1667, 0.072], ["C", 0.6667, 0.5, 0.072], ["C", 0.8333, 0.8333, 0.072], ["C", 0.6667, 1.0, 0.072], ["C", 0.8333, 0.3333, 0.072], ["C", 0.0, 0.6667, 0.072], ["C", 0.0, 0.1667, 0.072], ["Si", 0.1667, 0.5, 0.1154], ["Si", 0.3333, 0.8333, 0.1154], ["Si", 0.1667, 1.0, 0.1154], ["Si", 0.3333, 0.3333, 0.1154], ["Si", 0.5, 0.6667, 0.1154], ["Si", 0.5, 0.1667, 0.1154], ["Si", 0.6667, 0.5, 0.1154], ["Si", 0.8333, 0.8333, 0.1154], ["Si", 0.6667, 1.0, 0.1154], ["Si", 0.8333, 0.3333, 0.1154], ["Si", 0.0, 0.6667, 0.1154], ["Si", 0.0, 0.1667, 0.1154], ["C", 0.1667, 0.6667, 0.1298], ["C", 0.3333, 0.0, 0.1298], ["C", 0.1667, 0.1667, 0.1298], ["C", 0.3333, 0.5, 0.1298], ["C", 0.5, 0.8333, 0.1298], ["C", 0.5, 0.3333, 0.1298], ["C", 0.6667, 0.6667, 0.1298], ["C", 0.8333, 0.0, 0.1298], ["C", 0.6667, 0.1667, 0.1298], ["C", 0.8333, 0.5, 0.1298], ["C", 0.0, 0.8333, 0.1298], ["C", 0.0, 0.3333, 0.1298], ["Si", 0.1667, 0.6667, 0.173], ["Si", 0.3333, 0.0, 0.173], ["Si", 0.1667, 0.1667, 0.173], ["Si", 0.3333, 0.5, 0.173], ["Si", 0.5, 0.8333, 0.173], ["Si", 0.5, 0.3333, 0.173], ["Si", 0.6667, 0.6667, 0.173], ["Si", 0.8333, 0.0, 0.173], ["Si", 0.6667, 0.1667, 0.173], ["Si", 0.8333, 0.5, 0.173], ["Si", 0.0, 0.8333, 0.173], ["Si", 0.0, 0.3333, 0.173], ["C", 1.0, 0.5, 0.1873], ["C", 0.1667, 0.8333, 0.1873], ["C", 0.0, 0.0, 0.1873], ["C", 0.1667, 0.3333, 0.1873], ["C", 0.3333, 0.6667, 0.1873], ["C", 0.3333, 0.1667, 0.1873], ["C", 0.5, 0.5, 0.1873], ["C", 0.6667, 0.8333, 0.1873], ["C", 0.5, 1.0, 0.1873], ["C", 0.6667, 0.3333, 0.1873], ["C", 0.8333, 0.6667, 0.1873], ["C", 0.8333, 0.1667, 0.1873], ["Si", 1.0, 0.5, 0.2307], ["Si", 0.1667, 0.8333, 0.2307], ["Si", 0.0, 0.0, 0.2307], ["Si", 0.1667, 0.3333, 0.2307], ["Si", 0.3333, 0.6667, 0.2307], ["Si", 0.3333, 0.1667, 0.2307], ["Si", 0.5, 0.5, 0.2307], ["Si", 0.6667, 0.8333, 0.2307], ["Si", 0.5, 1.0, 0.2307], ["Si", 0.6667, 0.3333, 0.2307], ["Si", 0.8333, 0.6667, 0.2307], ["Si", 0.8333, 0.1667, 0.2307], ["C", 0.1667, 0.6667, 0.2452], ["C", 0.3333, 0.0, 0.2452], ["C", 0.1667, 0.1667, 0.2452], ["C", 0.3333, 0.5, 0.2452], ["C", 0.5, 0.8333, 0.2452], ["C", 0.5, 0.3333, 0.2452], ["C", 0.6667, 0.6667, 0.2452], ["C", 0.8333, 0.0, 0.2452], ["C", 0.6667, 0.1667, 0.2452], ["C", 0.8333, 0.5, 0.2452], ["C", 0.0, 0.8333, 0.2452], ["C", 0.0, 0.3333, 0.2452], ["H", 0.1667, 0.6667, 0.2697], ["H", 0.3333, 0.0, 0.2697], ["H", 0.1667, 0.1667, 0.2697], ["H", 0.3333, 0.5, 0.2697], ["H", 0.5, 0.8333, 0.2697], ["H", 0.5, 0.3333, 0.2697], ["H", 0.6667, 0.6667, 0.2697], ["H", 0.8333, 0.0, 0.2697], ["H", 0.6667, 0.1667, 0.2697], ["H", 0.8333, 0.5, 0.2697], ["H", 0.0, 0.8333, 0.2697], ["H", 0.0, 0.3333, 0.2697], ["O", 0.3435, 0.7001, 0.6627], ["Mg", 0.015, 0.8535, 0.6947], ["O", 0.8399, 0.1788, 0.6674], ["Hf", 0.9144, 0.6195, 0.749], ["O", 0.2146, 0.9842, 0.8431], ["Hf", 0.4769, 0.1584, 0.6973], ["O", 0.0333, 0.1481, 0.8469], ["O", 0.5098, 0.1149, 0.8334], ["O", 0.6717, 0.331, 0.9594], ["O", 0.3833, 0.2658, 0.7782], ["O", 0.7716, 0.9077, 0.7884], ["O", 0.2131, 0.9635, 0.7836], ["Mg", 0.6342, 0.0353, 0.7491], ["O", 0.2043, 0.915, 0.8995], ["O", 0.3409, 0.1929, 0.6662], ["O", 0.001, 0.3261, 0.8021], ["Mg", 0.9006, 0.104, 0.8015], ["Hf", 0.4994, 0.7501, 0.7001], ["O", 0.3936, 0.8382, 0.848], ["O", 0.7284, 0.1431, 0.7919], ["O", 0.335, 0.6595, 0.9612], ["O", 0.822, 0.7155, 0.7235], ["O", 0.1544, 0.8114, 0.962], ["O", 0.8842, 0.4653, 0.7791], ["O", 0.5414, 0.6068, 0.7225], ["Mg", 0.9976, 0.6685, 0.9354], ["O", 0.4708, 0.1797, 0.9003], ["O", 0.6873, 0.9185, 0.7226], ["Hf", 0.8915, 0.1445, 0.8775], ["O", 0.4152, 0.6063, 0.893], ["O", 0.5024, 0.5149, 0.6643], ["O", 0.0957, 0.7478, 0.7263], ["O", 0.0208, 0.4666, 0.7248], ["O", 0.7179, 0.9998, 0.8515], ["Mg", 0.2885, 0.871, 0.753], ["Hf", 0.5451, 0.793, 0.8714], ["O", 0.2892, 0.489, 0.7842], ["O", 0.1653, 0.3476, 0.9634], ["O", 0.8256, 0.6657, 0.6648], ["Mg", 0.085, 0.4741, 0.7695], ["O", 0.2374, 0.2966, 0.7329], ["Hf", 0.2572, 0.4867, 0.9299], ["Mg", 0.3021, 0.8165, 0.9349], ["O", 0.5356, 0.7539, 0.8223], ["O", 0.6217, 0.4693, 0.8983], ["O", 0.0012, 0.4987, 0.6656], ["O", 0.9182, 0.7639, 0.9034], ["Mg", 0.8333, 0.003, 0.6876], ["O", 0.8984, 0.3228, 0.856], ["Hf", 0.8124, 0.338, 0.8146], ["Mg", 0.357, 0.1467, 0.814], ["Hf", 0.7199, 0.73, 0.8122], ["O", 0.3225, 0.0506, 0.727], ["O", 0.493, 0.3542, 0.7133], ["Mg", 0.8142, 0.8664, 0.7469], ["O", 0.9878, 0.4962, 0.9627], ["O", 0.0272, 0.6468, 0.8508], ["O", 0.658, 0.8364, 0.6652], ["Hf", 0.636, 0.9877, 0.9353], ["O", 0.2161, 0.4983, 0.8453], ["O", 0.3447, 0.1686, 0.9628], ["O", 0.9851, 0.9842, 0.6656], ["O", 0.4902, 0.4844, 0.9611], ["Hf", 0.8476, 0.8573, 0.935], ["O", 0.9117, 0.7427, 0.7853], ["O", 0.7789, 0.4666, 0.7191], ["O", 0.7353, 0.4573, 0.8355], ["O", 0.0052, 0.9944, 0.7279], ["O", 0.6106, 0.575, 0.7834], ["Hf", 0.8571, 0.3397, 0.9329], ["O", 0.6746, 0.3443, 0.6668], ["Hf", 0.5631, 0.972, 0.8153], ["O", 0.8118, 0.1601, 0.9628], ["O", 0.6801, 0.8526, 0.9635], ["Hf", 0.1851, 0.102, 0.7527], ["Hf", 0.8053, 0.5894, 0.8707], ["O", 0.157, 0.322, 0.6635], ["Hf", 0.0861, 0.7985, 0.8126], ["O", 0.3659, 0.8069, 0.7183], ["Hf", 0.0747, 0.5148, 0.8737], ["Hf", 0.432, 0.4508, 0.7598], ["Hf", 0.4567, 0.4554, 0.8739], ["Hf", 0.3873, 0.0069, 0.8745], ["O", 0.4696, 0.9021, 0.9037], ["O", 0.3314, 0.3512, 0.9105], ["O", 0.4926, 0.0237, 0.6661], ["Mg", 0.3192, 0.6596, 0.8129], ["O", 0.6957, 0.8709, 0.907], ["O", 0.642, 0.6517, 0.8579], ["O", 0.6641, 0.1813, 0.7184], ["O", 0.4673, 0.9177, 0.776], ["O", 0.481, 0.9772, 0.9629], ["O", 0.1477, 0.8068, 0.6669], ["Hf", 0.0576, 0.9426, 0.8761], ["Hf", 0.483, 0.3134, 0.9337], ["O", 0.2936, 0.5456, 0.7061], ["O", 0.9725, 0.0341, 0.9029], ["Hf", 0.3165, 0.3777, 0.6924], ["O", 0.7416, 0.1581, 0.9073], ["O", 0.1837, 0.6258, 0.9114], ["Hf", 0.6713, 0.5486, 0.6971], ["O", 0.0347, 0.3456, 0.9078], ["O", 0.841, 0.6865, 0.9611], ["O", 0.9136, 0.8045, 0.8429], ["O", 0.0946, 0.1466, 0.7888], ["Hf", 0.1758, 0.6499, 0.6964], ["O", 0.353, 0.3162, 0.8397], ["Hf", 0.1823, 0.3183, 0.8182], ["O", 0.8882, 0.4992, 0.9033], ["O", 0.988, 0.9953, 0.9637], ["O", 0.1657, 0.6856, 0.7895], ["Hf", 0.8432, 0.3419, 0.6971]]}, "structure_after_r2scan": {"lattice_angstrom": [[9.228, 5.328, 0.0], [-9.228, 5.328, 0.0], [0.0, 0.0, 43.654]], "sites_fractional": [["Si", 0.0026, 0.501, 0.627], ["Si", 0.1654, 0.8288, 0.6297], ["Si", 0.9994, 0.9966, 0.6286], ["Si", 0.165, 0.3309, 0.6269], ["Si", 0.3369, 0.6715, 0.6259], ["Si", 0.3338, 0.1688, 0.6289], ["Si", 0.5023, 0.5031, 0.6266], ["Si", 0.6647, 0.8334, 0.6267], ["Si", 0.4997, 0.0033, 0.6286], ["Si", 0.6701, 0.3356, 0.628], ["Si", 0.8346, 0.6679, 0.6271], ["Si", 0.8352, 0.1687, 0.6279], ["C", 0.1676, 0.6666, 0.613], ["C", 0.3311, 0.9997, 0.6148], ["C", 0.1663, 0.1647, 0.6137], ["C", 0.3339, 0.5006, 0.6134], ["C", 0.5019, 0.838, 0.6126], ["C", 0.5022, 0.3347, 0.614], ["C", 0.6678, 0.6683, 0.6128], ["C", 0.834, 0.001, 0.614], ["C", 0.6683, 0.1685, 0.6139], ["C", 0.8352, 0.5009, 0.6134], ["C", 0.0019, 0.8328, 0.6136], ["C", 0.0002, 0.3337, 0.6131], ["Si", 0.1665, 0.6668, 0.57], ["Si", 0.3322, 0.9996, 0.5709], ["Si", 0.1665, 0.1656, 0.5704], ["Si", 0.3333, 0.4999, 0.57], ["Si", 0.5005, 0.8348, 0.5698], ["Si", 0.5004, 0.3332, 0.5703], ["Si", 0.6669, 0.6669, 0.5698], ["Si", 0.8335, 0.0003, 0.5704], ["Si", 0.6669, 0.1669, 0.5704], ["Si", 0.8336, 0.4999, 0.5701], ["Si", 0.0008, 0.8334, 0.5704], ["Si", 0.9998, 0.3332, 0.57], ["C", 0.1667, 0.5, 0.5558], ["C", 0.3333, 0.8333, 0.5558], ["C", 0.1667, 1.0, 0.5558], ["C", 0.3333, 0.3333, 0.5558], ["C", 0.5, 0.6667, 0.5558], ["C", 0.5, 0.1667, 0.5558], ["C", 0.6667, 0.5, 0.5558], ["C", 0.8333, 0.8333, 0.5558], ["C", 0.6667, 1.0, 0.5558], ["C", 0.8333, 0.3333, 0.5558], ["C", 0.0, 0.6667, 0.5558], ["C", 0.0, 0.1667, 0.5558], ["Si", 0.1667, 0.5, 0.5124], ["Si", 0.3333, 0.8333, 0.5124], ["Si", 0.1667, 1.0, 0.5124], ["Si", 0.3333, 0.3333, 0.5124], ["Si", 0.5, 0.6667, 0.5124], ["Si", 0.5, 0.1667, 0.5124], ["Si", 0.6667, 0.5, 0.5124], ["Si", 0.8333, 0.8333, 0.5124], ["Si", 0.6667, 1.0, 0.5124], ["Si", 0.8333, 0.3333, 0.5124], ["Si", 0.0, 0.6667, 0.5124], ["Si", 0.0, 0.1667, 0.5124], ["C", 0.1667, 0.6667, 0.498], ["C", 0.3333, 0.0, 0.498], ["C", 0.1667, 0.1667, 0.498], ["C", 0.3333, 0.5, 0.498], ["C", 0.5, 0.8333, 0.498], ["C", 0.5, 0.3333, 0.498], ["C", 0.6667, 0.6667, 0.498], ["C", 0.8333, 0.0, 0.498], ["C", 0.6667, 0.1667, 0.498], ["C", 0.8333, 0.5, 0.498], ["C", 0.0, 0.8333, 0.498], ["C", 0.0, 0.3333, 0.498], ["Si", 0.1667, 0.6667, 0.4547], ["Si", 0.3333, 0.0, 0.4547], ["Si", 0.1667, 0.1667, 0.4547], ["Si", 0.3333, 0.5, 0.4547], ["Si", 0.5, 0.8333, 0.4547], ["Si", 0.5, 0.3333, 0.4547], ["Si", 0.6667, 0.6667, 0.4547], ["Si", 0.8333, 0.0, 0.4547], ["Si", 0.6667, 0.1667, 0.4547], ["Si", 0.8333, 0.5, 0.4547], ["Si", 0.0, 0.8333, 0.4547], ["Si", 0.0, 0.3333, 0.4547], ["C", 1.0, 0.5, 0.4404], ["C", 0.1667, 0.8333, 0.4404], ["C", 0.0, 0.0, 0.4404], ["C", 0.1667, 0.3333, 0.4404], ["C", 0.3333, 0.6667, 0.4404], ["C", 0.3333, 0.1667, 0.4404], ["C", 0.5, 0.5, 0.4404], ["C", 0.6667, 0.8333, 0.4404], ["C", 0.5, 1.0, 0.4404], ["C", 0.6667, 0.3333, 0.4404], ["C", 0.8333, 0.6667, 0.4404], ["C", 0.8333, 0.1667, 0.4404], ["Si", 1.0, 0.5, 0.3971], ["Si", 0.1667, 0.8333, 0.3971], ["Si", 0.0, 0.0, 0.3971], ["Si", 0.1667, 0.3333, 0.3971], ["Si", 0.3333, 0.6667, 0.3971], ["Si", 0.3333, 0.1667, 0.3971], ["Si", 0.5, 0.5, 0.3971], ["Si", 0.6667, 0.8333, 0.3971], ["Si", 0.5, 1.0, 0.3971], ["Si", 0.6667, 0.3333, 0.3971], ["Si", 0.8333, 0.6667, 0.3971], ["Si", 0.8333, 0.1667, 0.3971], ["C", 0.1667, 0.6667, 0.3826], ["C", 0.3333, 0.0, 0.3826], ["C", 0.1667, 0.1667, 0.3826], ["C", 0.3333, 0.5, 0.3826], ["C", 0.5, 0.8333, 0.3826], ["C", 0.5, 0.3333, 0.3826], ["C", 0.6667, 0.6667, 0.3826], ["C", 0.8333, 0.0, 0.3826], ["C", 0.6667, 0.1667, 0.3826], ["C", 0.8333, 0.5, 0.3826], ["C", 0.0, 0.8333, 0.3826], ["C", 0.0, 0.3333, 0.3826], ["H", 0.1667, 0.6667, 0.3581], ["H", 0.3333, 0.0, 0.3581], ["H", 0.1667, 0.1667, 0.3581], ["H", 0.3333, 0.5, 0.3581], ["H", 0.5, 0.8333, 0.3581], ["H", 0.5, 0.3333, 0.3581], ["H", 0.6667, 0.6667, 0.3581], ["H", 0.8333, 0.0, 0.3581], ["H", 0.6667, 0.1667, 0.3581], ["H", 0.8333, 0.5, 0.3581], ["H", 0.0, 0.8333, 0.3581], ["H", 0.0, 0.3333, 0.3581], ["Si", 0.9978, 0.4992, 0.002], ["Si", 0.1637, 0.8269, 0.9985], ["Si", 0.0006, 0.0001, 0.0008], ["Si", 0.1614, 0.3343, 0.9996], ["Si", 0.3359, 0.6647, 1.0], ["Si", 0.3329, 0.1648, 0.9991], ["Si", 0.4946, 0.4952, 0.9988], ["Si", 0.6685, 0.8349, 0.0006], ["Si", 0.4965, 0.9966, 0.0001], ["Si", 0.6654, 0.333, 0.9996], ["Si", 0.8323, 0.6679, 0.9999], ["Si", 0.8303, 0.1647, 0.0023], ["C", 0.168, 0.6643, 0.0144], ["C", 0.3297, 0.9962, 0.0135], ["C", 0.1668, 0.1686, 0.0132], ["C", 0.331, 0.4972, 0.0143], ["C", 0.5008, 0.8327, 0.0144], ["C", 0.499, 0.3324, 0.0141], ["C", 0.6633, 0.6646, 0.0131], ["C", 0.8337, 0.9997, 0.0153], ["C", 0.6631, 0.165, 0.0144], ["C", 0.8311, 0.5007, 0.0144], ["C", 0.0002, 0.8325, 0.0143], ["C", 0.9966, 0.3317, 0.0153], ["Si", 0.1673, 0.6665, 0.0576], ["Si", 0.3324, 0.999, 0.0571], ["Si", 0.1671, 0.1674, 0.0572], ["Si", 0.3328, 0.4992, 0.0575], ["Si", 0.5001, 0.8331, 0.0577], ["Si", 0.4998, 0.3333, 0.0573], ["Si", 0.6657, 0.6659, 0.0572], ["Si", 0.8333, 0.9997, 0.0581], ["Si", 0.6654, 0.1663, 0.0577], ["Si", 0.8325, 0.5003, 0.0577], ["Si", 0.0005, 0.833, 0.0574], ["Si", 0.9997, 0.3331, 0.0582], ["C", 0.1667, 0.5, 0.072], ["C", 0.3333, 0.8333, 0.072], ["C", 0.1667, 1.0, 0.072], ["C", 0.3333, 0.3333, 0.072], ["C", 0.5, 0.6667, 0.072], ["C", 0.5, 0.1667, 0.072], ["C", 0.6667, 0.5, 0.072], ["C", 0.8333, 0.8333, 0.072], ["C", 0.6667, 1.0, 0.072], ["C", 0.8333, 0.3333, 0.072], ["C", 0.0, 0.6667, 0.072], ["C", 0.0, 0.1667, 0.072], ["Si", 0.1667, 0.5, 0.1154], ["Si", 0.3333, 0.8333, 0.1154], ["Si", 0.1667, 1.0, 0.1154], ["Si", 0.3333, 0.3333, 0.1154], ["Si", 0.5, 0.6667, 0.1154], ["Si", 0.5, 0.1667, 0.1154], ["Si", 0.6667, 0.5, 0.1154], ["Si", 0.8333, 0.8333, 0.1154], ["Si", 0.6667, 1.0, 0.1154], ["Si", 0.8333, 0.3333, 0.1154], ["Si", 0.0, 0.6667, 0.1154], ["Si", 0.0, 0.1667, 0.1154], ["C", 0.1667, 0.6667, 0.1298], ["C", 0.3333, 0.0, 0.1298], ["C", 0.1667, 0.1667, 0.1298], ["C", 0.3333, 0.5, 0.1298], ["C", 0.5, 0.8333, 0.1298], ["C", 0.5, 0.3333, 0.1298], ["C", 0.6667, 0.6667, 0.1298], ["C", 0.8333, 0.0, 0.1298], ["C", 0.6667, 0.1667, 0.1298], ["C", 0.8333, 0.5, 0.1298], ["C", 0.0, 0.8333, 0.1298], ["C", 0.0, 0.3333, 0.1298], ["Si", 0.1667, 0.6667, 0.173], ["Si", 0.3333, 0.0, 0.173], ["Si", 0.1667, 0.1667, 0.173], ["Si", 0.3333, 0.5, 0.173], ["Si", 0.5, 0.8333, 0.173], ["Si", 0.5, 0.3333, 0.173], ["Si", 0.6667, 0.6667, 0.173], ["Si", 0.8333, 0.0, 0.173], ["Si", 0.6667, 0.1667, 0.173], ["Si", 0.8333, 0.5, 0.173], ["Si", 0.0, 0.8333, 0.173], ["Si", 0.0, 0.3333, 0.173], ["C", 1.0, 0.5, 0.1873], ["C", 0.1667, 0.8333, 0.1873], ["C", 0.0, 0.0, 0.1873], ["C", 0.1667, 0.3333, 0.1873], ["C", 0.3333, 0.6667, 0.1873], ["C", 0.3333, 0.1667, 0.1873], ["C", 0.5, 0.5, 0.1873], ["C", 0.6667, 0.8333, 0.1873], ["C", 0.5, 1.0, 0.1873], ["C", 0.6667, 0.3333, 0.1873], ["C", 0.8333, 0.6667, 0.1873], ["C", 0.8333, 0.1667, 0.1873], ["Si", 1.0, 0.5, 0.2307], ["Si", 0.1667, 0.8333, 0.2307], ["Si", 0.0, 0.0, 0.2307], ["Si", 0.1667, 0.3333, 0.2307], ["Si", 0.3333, 0.6667, 0.2307], ["Si", 0.3333, 0.1667, 0.2307], ["Si", 0.5, 0.5, 0.2307], ["Si", 0.6667, 0.8333, 0.2307], ["Si", 0.5, 1.0, 0.2307], ["Si", 0.6667, 0.3333, 0.2307], ["Si", 0.8333, 0.6667, 0.2307], ["Si", 0.8333, 0.1667, 0.2307], ["C", 0.1667, 0.6667, 0.2452], ["C", 0.3333, 0.0, 0.2452], ["C", 0.1667, 0.1667, 0.2452], ["C", 0.3333, 0.5, 0.2452], ["C", 0.5, 0.8333, 0.2452], ["C", 0.5, 0.3333, 0.2452], ["C", 0.6667, 0.6667, 0.2452], ["C", 0.8333, 0.0, 0.2452], ["C", 0.6667, 0.1667, 0.2452], ["C", 0.8333, 0.5, 0.2452], ["C", 0.0, 0.8333, 0.2452], ["C", 0.0, 0.3333, 0.2452], ["H", 0.1667, 0.6667, 0.2697], ["H", 0.3333, 0.0, 0.2697], ["H", 0.1667, 0.1667, 0.2697], ["H", 0.3333, 0.5, 0.2697], ["H", 0.5, 0.8333, 0.2697], ["H", 0.5, 0.3333, 0.2697], ["H", 0.6667, 0.6667, 0.2697], ["H", 0.8333, 0.0, 0.2697], ["H", 0.6667, 0.1667, 0.2697], ["H", 0.8333, 0.5, 0.2697], ["H", 0.0, 0.8333, 0.2697], ["H", 0.0, 0.3333, 0.2697], ["O", 0.3474, 0.692, 0.6628], ["Mg", 0.02, 0.8484, 0.6942], ["O", 0.8422, 0.1751, 0.6662], ["Hf", 0.9255, 0.609, 0.7491], ["O", 0.2383, 0.9643, 0.8445], ["Hf", 0.4908, 0.1546, 0.6969], ["O", 0.0543, 0.142, 0.8447], ["O", 0.5314, 0.095, 0.8338], ["O", 0.6632, 0.3324, 0.962], ["O", 0.4041, 0.2554, 0.7794], ["O", 0.7998, 0.8946, 0.7893], ["O", 0.2377, 0.9525, 0.7848], ["Mg", 0.6556, 0.0352, 0.7485], ["O", 0.2273, 0.8797, 0.9], ["O", 0.3462, 0.1891, 0.6668], ["O", 0.0356, 0.324, 0.8016], ["Mg", 0.9271, 0.091, 0.8039], ["Hf", 0.5069, 0.7395, 0.6999], ["O", 0.423, 0.8213, 0.8481], ["O", 0.7567, 0.1339, 0.7919], ["O", 0.3516, 0.6641, 0.9624], ["O", 0.8353, 0.7091, 0.7237], ["O", 0.1554, 0.8014, 0.9615], ["O", 0.9129, 0.4596, 0.7786], ["O", 0.5552, 0.6025, 0.723], ["Mg", 0.984, 0.6431, 0.9386], ["O", 0.4899, 0.1453, 0.9035], ["O", 0.7026, 0.9133, 0.7223], ["Hf", 0.9186, 0.1258, 0.8775], ["O", 0.4623, 0.606, 0.8959], ["O", 0.5067, 0.5112, 0.6649], ["O", 0.1096, 0.7364, 0.7279], ["O", 0.0323, 0.4547, 0.7236], ["O", 0.7448, 0.9894, 0.85], ["Mg", 0.3105, 0.8605, 0.754], ["Hf", 0.5793, 0.7858, 0.8712], ["O", 0.3211, 0.4794, 0.784], ["O", 0.1464, 0.3514, 0.9618], ["O", 0.8295, 0.6649, 0.6644], ["Mg", 0.113, 0.4692, 0.7685], ["O", 0.2555, 0.286, 0.7336], ["Hf", 0.3159, 0.4906, 0.9325], ["Mg", 0.3071, 0.7991, 0.9345], ["O", 0.5659, 0.7408, 0.8221], ["O", 0.6387, 0.4397, 0.8965], ["O", 0.0061, 0.4979, 0.6652], ["O", 0.9285, 0.74, 0.9052], ["Mg", 0.8279, 0.9968, 0.6851], ["O", 0.9277, 0.3108, 0.8553], ["Hf", 0.8474, 0.3296, 0.814], ["Mg", 0.3815, 0.1298, 0.8144], ["Hf", 0.7502, 0.7138, 0.8123], ["O", 0.3466, 0.0439, 0.7279], ["O", 0.5067, 0.3497, 0.7139], ["Mg", 0.8324, 0.8648, 0.7462], ["O", 0.986, 0.4933, 0.9645], ["O", 0.0599, 0.63, 0.8511], ["O", 0.658, 0.832, 0.6644], ["Hf", 0.6549, 0.9974, 0.9347], ["O", 0.2613, 0.4863, 0.8464], ["O", 0.3442, 0.1668, 0.9622], ["O", 0.9853, 0.9806, 0.6658], ["O", 0.4752, 0.4808, 0.961], ["Hf", 0.8637, 0.8532, 0.9347], ["O", 0.9395, 0.7316, 0.7864], ["O", 0.7901, 0.4603, 0.7186], ["O", 0.7653, 0.4456, 0.8348], ["O", 0.029, 0.982, 0.729], ["O", 0.6434, 0.5612, 0.7821], ["Hf", 0.9482, 0.3353, 0.9339], ["O", 0.6799, 0.3416, 0.6667], ["Hf", 0.5908, 0.9579, 0.8146], ["O", 0.825, 0.1632, 0.9643], ["O", 0.689, 0.8536, 0.9622], ["Hf", 0.2072, 0.0905, 0.7531], ["Hf", 0.8304, 0.5608, 0.872], ["O", 0.1637, 0.3225, 0.664], ["Hf", 0.113, 0.782, 0.813], ["O", 0.3776, 0.7997, 0.7177], ["Hf", 0.1092, 0.4957, 0.873], ["Hf", 0.4603, 0.439, 0.7593], ["Hf", 0.4805, 0.4454, 0.8729], ["Hf", 0.4105, 0.9846, 0.8738], ["O", 0.4935, 0.8868, 0.9036], ["O", 0.3584, 0.3408, 0.9094], ["O", 0.4988, 0.0193, 0.6656], ["Mg", 0.3507, 0.6445, 0.8131], ["O", 0.7353, 0.8916, 0.9056], ["O", 0.6697, 0.6376, 0.858], ["O", 0.677, 0.1765, 0.7177], ["O", 0.4942, 0.9097, 0.7753], ["O", 0.4959, 0.9824, 0.9622], ["O", 0.152, 0.804, 0.6672], ["Hf", 0.08, 0.9086, 0.8778], ["Hf", 0.4991, 0.2887, 0.9327], ["O", 0.3037, 0.5388, 0.7068], ["O", 0.0074, 0.0159, 0.9017], ["Hf", 0.3222, 0.368, 0.6926], ["O", 0.7903, 0.1672, 0.9087], ["O", 0.2124, 0.5931, 0.9125], ["Hf", 0.6829, 0.5443, 0.6969], ["O", 0.0775, 0.3186, 0.9028], ["O", 0.8392, 0.6812, 0.9619], ["O", 0.939, 0.7808, 0.8439], ["O", 0.1162, 0.1326, 0.7887], ["Hf", 0.1847, 0.6427, 0.6964], ["O", 0.3777, 0.2961, 0.8404], ["Hf", 0.2139, 0.3051, 0.8169], ["O", 0.925, 0.4798, 0.9043], ["O", 0.9938, 0.9961, 0.9635], ["O", 0.1998, 0.6757, 0.7904], ["Hf", 0.8551, 0.3385, 0.6962]]}, "definitions": "The barrier for holes is the channel's valence edge less the insulator's, and that for electrons is the insulator's conduction edge less the channel's. By our own rule, the glass's valence edge passes over one filled level for every 20 anions, which in oxides usually puts it 0.2 to 0.7 eV under the highest, and with nitrogen can put it further. Its conduction edge passes over up to as many empty levels that are spread over fewer than ten atoms.", "run_times": ["r²SCAN and HSE06 on the channel's crystal (8 atoms): 8 s on 16 vCPUs (Intel Xeon).", "melt, quench and vibrations of the glass with PET-MAD, 6 runs (108 atoms): 838 to 2,374 s each on 4 vCPUs (AMD EPYC, Intel Xeon).", "r²SCAN relaxation of the glass in the DFT code, 6 runs (108 atoms): 96 to 877 s each on 16 vCPUs (AMD EPYC).", "levels of the glass in the DFT code, once with HSE06 and twice with dielectric-dependent PBE0, 6 runs (108 atoms): 447 to 866 s each on 16 vCPUs (AMD EPYC).", "melt and quench of the insulator on the channel with PET-MAD, 10 runs (280 atoms): 1,397 to 1,761 s each on 16 vCPUs (AMD EPYC).", "r²SCAN relaxation of the stack in the DFT code, 10 runs (376 atoms): 265 to 769 s each on 16 vCPUs (AMD EPYC, Intel Xeon)."]}